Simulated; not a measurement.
{"film": "amorphous SiOₓ with x = 1.5", "guest": "Ag", "charge": "0", "method": "Plane-wave PAW DFT in our DFT code, at Γ, in fixed periodic cells with one added atom of the guest. Many starts were proposed by a learned potential, and r²SCAN found every structure here, with a cutoff of 330 eV, coarse grids and a held total spin. Energies are single points at those structures, with a free spin and the program's search for lower electronic states, in r²SCAN, r²SCAN+rVV10 and PBEsol at 570 eV, and in HSE06 and DD-PBE0 at 510 eV. (The cutoffs are smooth, and the program's warnings quote their upper ends, 10% higher.) Another method may prefer another site, spin or path than r²SCAN's. DD-PBE0 is PBE0 with 1/ε∞ of exact exchange, here 0.39. A full shell with a wide gap was tested for a magnetic state only in r²SCAN. There is no spin–orbit coupling, and no thermal or zero-point term. A cell's highest filled and lowest empty Kohn–Sham levels are given where they lie at the guest, shifted for its images, which can put them outside the gap.", "cells": "The film is modelled by 5 periodic cells, with no surface, which were chosen from 12 for a low energy and a wide gap. Each was built from chosen groups, with no dangling bond, by Wooten, Winer and Weaire's bond switching on our own rough springs, at a chosen 2.2 g/cm³, so its chemistry is assumed, and a deposited film has more defects. The learned potential PET-MAD-S 1.6 then relaxed each, with or without a brief anneal, and kept whichever of 60 or more local disturbances lowered it, and r²SCAN+rVV10 relaxed it to zero stress. This record uses 2 of them.", "check_against_measurements": "This film and charge haven't been checked. In the method's main check, which it missed, singly charged ions' barriers in SiO₂ and As₂Se₃ were about a quarter too low. Six looser comparisons were from 56% too low to 31% too high, and four disputed or doubtful measurements were missed by factors of 2 to 9.", "known_errors": "Cells' barriers scatter by a median 21% of their mean. A missed chain leaves a barrier too high, and a missed site too low. Searched twice as hard from another seed, 11 barriers under 2.8 eV moved by a mean of 7% (37% at worst). Higher ones are usually too high: 11 moved by a mean of 12% (39% at worst), mostly downwards. The RPA, at r²SCAN's structures, differed from 113 full shells' barriers by a mean of 4%, and VASP's r²SCAN from 14 barriers by 1%. In cells four times as large, 9 barriers at charge +1 moved by a mean of 1.4%, and 3 other saddles weren't found again. Real films have rarer and deeper traps, and other defects, than a few small cells do.", "film_alone": {"atoms_in_a_cell": {"Si": 44, "O": 66}, "density_g_per_cm3": 2.22, "r²SCAN_permittivity_at_Γ_as_a_median_of_three_cells": {"static": 4.45, "optical": 2.58}, "gap_at_Γ_eV": {"r²SCAN": 3.25, "r²SCAN+rVV10": 3.2, "PBEsol": 2.83, "HSE06": 4.02, "DD-PBE0": 5.84}}, "definitions": "A cell's barrier is the highest top on the lowest chain of hops found that takes the guest from its lowest site to a site at least 10 Å away, and counts from the lowest site. The search, in r²SCAN, pulled the guest from the low sites in many directions, ran elastic bands between some of them, converged the saddles that mattered, and relaxed to both sides of each. The other methods were run only at the first site and r²SCAN's one or two highest tops, so they can miss their own highest. It's that atom's own barrier, with no field and no other defect. The charge is the whole cell's, and the barrier has no correction for its images. The film's strain energy is that of its atoms as they stand, with the guest taken away, over the untouched film. Its lasting change compares the last site with the first, each emptied and relaxed. Two of the film's atoms count as bonded up to 0.33 Å over their covalent radii's sum, unless both are Si, Ge, B or P and they share two or more N, O or C neighbours. A bond is listed as broken or made only if their distance also changes by over 0.5 Å, and a metal's contacts with metals, Si or Ge aren't listed.", "this_charge's_mean_energy_over_the_stablest_at_mid-gap_eV": {"r²SCAN": 0.0, "HSE06": 0.0}, "mean_barrier_eV": {"r²SCAN": 1.12, "r²SCAN+rVV10": 1.09, "PBEsol": 1.07, "HSE06": 1.2, "DD-PBE0": 1.16}, "methods_spread_percent_of_r²SCAN's": 12, "methods_agree_on_the_cells'_order": true, "rates": {"about": "log₁₀ of the rate a second of such a move, from each method's mean barrier, with an assumed prefactor of 10¹³ a second, no field, and the film and the charge unchanged. An error of 0.2 eV is 1.5 powers of ten at 400 °C.", "100 °C": {"r²SCAN": -2.1, "r²SCAN+rVV10": -1.7, "PBEsol": -1.5, "HSE06": -3.2, "DD-PBE0": -2.7, "r²SCAN's_slowest_and_fastest_cells": [-2.2, -2.0]}, "400 °C": {"r²SCAN": 4.6, "r²SCAN+rVV10": 4.8, "PBEsol": 5.0, "HSE06": 4.0, "DD-PBE0": 4.3, "r²SCAN's_slowest_and_fastest_cells": [4.6, 4.7]}}, "by_cell": {"cell 1": {"search": "184 pulls and 14 bands met 30 sites and 11 converged saddles, in 6,035 force calls, of which the last 3,840 gained little or nothing.", "barrier_eV": {"r²SCAN": 1.11, "r²SCAN+rVV10": 1.08, "PBEsol": 1.09, "HSE06": 1.24, "DD-PBE0": 1.22}, "r²SCAN": {"lowest_site": {"film's_bonds_changed": "none", "neighbours_Å": "O 2.55, Si 2.74, Si 2.84, Si 3.08", "cell's_moment_μB": 1.0, "guest's_Hirshfeld_moment_μB": 0.43, "highest_filled_level": {"over_the_film's_valence_edge_eV": 1.67, "share_on_the_guest": 0.44}, "lowest_empty_level": {"over_the_film's_valence_edge_eV": 2.34, "share_on_the_guest": 0.41}, "film's_strain_energy_eV": 0.08, "atoms_within_3.6_Å_of_the_guest_xyz": "O 2.47 0.35 0.49; Si 0.25 1.53 -2.26; Si -1.97 0.93 -1.82; Si -2.13 -1.38 -1.74; O -2.55 1.67 -0.47; O -2.39 -2.09 -0.28; O -0.79 -2.07 -2.39; Si 3.30 -0.82 -0.29; Si 2.68 1.86 1.03; Si 1.78 -0.19 -2.95; O 2.89 -0.71 -1.85; O 1.77 1.95 2.35; O 2.78 -2.22 0.32"}, "highest_top": {"distance_from_the_lowest_site_Å": 7.4, "film's_bonds_changed_since_then": "none", "neighbours_Å": "O 2.53, O 2.56, O 2.58, Si 2.67, O 2.70", "cell's_moment_μB": 1.0, "guest's_Hirshfeld_moment_μB": 0.34, "highest_filled_level": {"over_the_film's_valence_edge_eV": 2.02, "share_on_the_guest": 0.35}, "lowest_empty_level": {"over_the_film's_valence_edge_eV": 2.82, "share_on_the_guest": 0.36}, "film's_strain_energy_eV": 0.93, "atoms_within_3.6_Å_of_the_guest_xyz": "O -1.80 0.38 -1.74; O -1.68 -1.33 1.40; O 2.30 -0.34 1.10; Si 0.11 2.66 -0.27; O 1.41 2.19 0.72; O -1.47 -2.13 -1.16; Si 2.19 1.18 1.72; Si -1.86 1.98 -1.41; Si -1.77 -2.61 0.39; Si -2.12 -1.09 -2.27; Si -2.78 -0.42 2.20; O 1.35 1.10 3.12"}, "hops": [{"top_eV": 0.75, "neighbours_at_the_top_Å": "O 2.57, O 2.66, Si 2.92", "next_site_eV": 0.5, "neighbours_there_Å": "O 2.45, O 2.53, O 2.61", "guest_moves_Å": 4.0, "film's_largest_move_Å": 0.5}, {"top_eV": 0.74, "neighbours_at_the_top_Å": "O 2.26, O 2.31, O 2.66, O 2.67", "next_site_eV": 0.35, "neighbours_there_Å": "O 2.45, O 2.65", "guest_moves_Å": 2.7, "film's_largest_move_Å": 0.7}, {"top_eV": 1.11, "neighbours_at_the_top_Å": "O 2.53, O 2.56, O 2.58, Si 2.67, O 2.70", "next_site_eV": 0.29, "neighbours_there_Å": "none (the nearest is O at 2.84)", "guest_moves_Å": 6.7, "film's_largest_move_Å": 0.2, "lesser_sites_passed": 1}, {"top_eV": 0.85, "neighbours_at_the_top_Å": "O 2.46, Si 2.57, O 2.62, O 2.64, Si 2.81", "next_site_eV": 0.29, "neighbours_there_Å": "Si 3.08", "guest_moves_Å": 5.7, "film's_largest_move_Å": 0.1}], "film's_bonds_changed_at_the_end": "none", "lasting_change_in_the_film_eV": 0.0}}, "cell 2": {"search": "186 pulls and 5 bands met 29 sites and 16 converged saddles, in 7,169 force calls, of which the last 3,628 gained little or nothing.", "barrier_eV": {"r²SCAN": 1.13, "r²SCAN+rVV10": 1.11, "PBEsol": 1.05, "HSE06": 1.15, "DD-PBE0": 1.1}, "r²SCAN": {"lowest_site": {"film's_bonds_changed": {"broken": {"Si–Si": 1}}, "neighbours_Å": "Si 2.36, O 2.36", "cell's_moment_μB": 1.0, "guest's_Hirshfeld_moment_μB": 0.02, "film's_strain_energy_eV": 2.12, "atoms_within_3.6_Å_of_the_guest_xyz": "Si -1.88 -0.45 1.36; O 2.32 -0.20 -0.41; Si 2.60 -0.81 1.15; O 1.23 -0.17 -2.76; O -2.37 0.92 2.17; Si 2.67 -0.32 -2.01; O -3.17 -1.11 0.52; Si 2.03 0.85 2.77"}, "highest_top": {"distance_from_the_lowest_site_Å": 9.0, "film's_bonds_changed_since_then": {"made": {"Si–Si": 1}}, "neighbours_Å": "O 2.49, O 2.61, O 2.63, Si 2.72", "cell's_moment_μB": 1.0, "guest's_Hirshfeld_moment_μB": 0.32, "highest_filled_level": {"over_the_film's_valence_edge_eV": 1.43, "share_on_the_guest": 0.34}, "lowest_empty_level": {"over_the_film's_valence_edge_eV": 2.19, "share_on_the_guest": 0.33}, "film's_strain_energy_eV": 0.86, "atoms_within_3.6_Å_of_the_guest_xyz": "O -1.69 1.19 1.39; O -1.92 -1.44 1.02; O 1.49 0.53 -2.11; Si -0.54 -2.45 1.06; O 2.35 -1.49 -0.50; Si 2.63 -0.03 -1.10; O -0.72 1.86 -2.20; O 2.80 1.02 0.13; O 0.91 2.82 0.45; Si -2.52 -0.16 1.79; Si 1.57 -2.86 -0.05; Si -2.28 2.53 0.57; Si 0.62 1.52 -3.07; Si 2.45 2.43 0.83; Si -2.28 2.10 -1.78"}, "hops": [{"top_eV": 0.31, "neighbours_at_the_top_Å": "Si 2.47, O 2.49", "next_site_eV": 0.11, "neighbours_there_Å": "Si 2.78, Si 2.85, Si 3.09", "guest_moves_Å": 0.8, "film's_largest_move_Å": 1.0}, {"top_eV": 1.06, "neighbours_at_the_top_Å": "O 2.47, Si 2.52, O 2.69, O 2.70, Si 2.83", "next_site_eV": 0.62, "neighbours_there_Å": "O 2.39, O 2.70, Si 2.80, Si 2.81", "guest_moves_Å": 6.0, "film's_largest_move_Å": 0.4, "lesser_sites_passed": 1}, {"top_eV": 0.9, "neighbours_at_the_top_Å": "O 2.51, O 2.54, Si 2.66, Si 2.75, Si 3.06", "next_site_eV": 0.48, "neighbours_there_Å": "none (the nearest is O at 2.82)", "guest_moves_Å": 4.8, "film's_largest_move_Å": 0.5}, {"top_eV": 1.13, "neighbours_at_the_top_Å": "O 2.49, O 2.61, O 2.63, Si 2.72", "next_site_eV": 0.56, "neighbours_there_Å": "O 2.50, Si 3.10", "guest_moves_Å": 5.9, "film's_largest_move_Å": 0.2}], "film's_bonds_changed_at_the_end": {"made": {"Si–Si": 1}}, "lasting_change_in_the_film_eV": 0.0}}}, "doubts": ["Some of these results are doubtful; see the notes after them."], "notes_on_the_results": {"doubts": ["At the lowest site in cell 2, in r²SCAN, r²SCAN+rVV10, PBEsol, HSE06 and DD-PBE0, much of the spin lies in the film, away from the guest."]}, "run_times": ["further relaxations at one charge, in r²SCAN at the searches' cutoff, in our DFT code, 2 runs (111 atoms): 110 to 146 s each on one H100.", "a stretch of the search for hops, in r²SCAN at the searches' cutoff, in our DFT code, 2 runs (111 atoms): 1,104 to 1,174 s each on one H100.", "single points in r²SCAN, with the search for lower states, in our DFT code, 6 runs (110 to 111 atoms): 147 to 600 s each on 8 vCPUs (AMD EPYC 9755).", "single points in r²SCAN, then r²SCAN+rVV10, then PBEsol, with the search for lower states, in our DFT code, 5 runs (111 atoms): 200 to 378 s each on 8 vCPUs (AMD EPYC 9755).", "single points in HSE06, then DD-PBE0, with the search for lower states, in our DFT code, 5 runs (111 atoms): 24 to 28 s each on one H100.", "relaxations of the film with the guest taken out, in r²SCAN at the searches' cutoff, in our DFT code, 2 runs (110 atoms): 138 to 199 s each on 4 vCPUs (AMD EPYC 9755)."]}